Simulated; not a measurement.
{"material": "amorphous Mg₀.₈P₀.₂O₁.₃ on InAs", "family": "amorphous insulators on silicon, germanium and other cubic channels", "design": {"channel": "InAs", "host": "Mg", "guest": "P", "share": 0.2, "nitrogen": 0}, "what": "one cell of amorphous Mg₀.₈P₀.₂O₁.₃", "formula": "Mg40O65P10", "method": "Quenched from the melt with the learned potential PET-MAD, which also gave the vibrations, and relaxed with its cell in r²SCAN (our DFT code). The gap with vibrations is from one snapshot, so its difference from the gap at rest is noisy. A gap is at Γ. It passes over one filled level for every 20 anions, and up to as many empty ones that are spread over fewer than ten atoms. The optical permittivity is from r²SCAN in VASP.", "check_against_measurements": {"summary": "This method failed its check, against internal photoemission from one group on 12 channels and photoemission from seven groups on silicon. Between channels, a change in the insulator's conduction edge over the channel's valence edge was 0.68 eV off (root mean square), where 0.5 was allowed and predicting no change gives 0.70. A change of insulator was 0.69 eV off for electrons, against 0.64, and 0.87 for holes, against 0.92. Without silica, both were about twice as far off as predicting no change. Against internal photoemission, the conduction edges of insulators other than silica lay 0.5 eV too low on silicon, on average, and 0.5 eV too high on germanium. Barriers for holes were 0.7 eV too high on average, and Al₂O₃'s and HfO₂'s on silicon 0.9 to 2.3 eV too high. Nine of the alloy channels weren't compared, SiGe among them. The channel's gap, which the barrier for electrons subtracts, is unchecked, as are the density, the permittivity and the bonds.", "properties": {}}, "caveats": ["By our own rule, a cell is partly crystallised if its cations' strongest Bragg peak is over half a perfect crystal's. Glassy ones have 0.15 to 0.4 of it, and some lie between.", "The hybrid's gaps of these glasses can miss those of real films by about 2 eV either way. Silica's is 9.9 eV against a measured 8.9 (Afanas'ev and Stesmans, 2000)."], "quench_ps": 14.1, "partly_crystallised": false, "density_g_cm3": 2.854, "optical_permittivity_zz": 2.604, "gap_ev": {"r2scan": 4.086, "hse06": 5.128, "dielectric_dependent_pbe0": 7.19, "dielectric_dependent_pbe0_with_vibrations": 6.98}, "cations": {"Mg": {"anions_around": 4.9, "median_bond_angstrom": 2.039}, "P": {"anions_around": 4.0, "median_bond_angstrom": 1.542}}, "largest_force_left_ev_angstrom": 0.037, "structure_from_learned_potential": {"lattice_angstrom": [[11.074, 0.0, 0.0], [0.0, 11.074, 0.0], [0.0, 0.0, 11.074]], "sites_fractional": [["O", 0.5408, 0.576, 0.3582], ["O", 0.715, 0.7826, 0.6694], ["O", 0.4261, 0.9798, 0.4166], ["O", 0.5092, 0.5051, 0.5722], ["Mg", 0.45, 0.2083, 0.0584], ["O", 0.5422, 0.1595, 0.4879], ["O", 0.4369, 0.1937, 0.8786], ["Mg", 0.232, 0.1676, 0.6118], ["Mg", 0.3122, 0.2212, 0.2656], ["Mg", 0.8886, 0.8237, 0.9517], ["O", 0.0175, 0.9444, 0.5892], ["Mg", 0.7946, 0.3964, 0.7704], ["Mg", 0.0601, 0.6919, 0.0585], ["P", 0.333, 0.7279, 0.1483], ["Mg", 0.9595, 0.0451, 0.1041], ["O", 0.9096, 0.1979, 0.4754], ["Mg", 0.0947, 0.7104, 0.7241], ["Mg", 0.5579, 0.7937, 0.9788], ["Mg", 0.3452, 0.8268, 0.4247], ["Mg", 0.2595, 0.55, 0.8576], ["O", 0.9975, 0.6678, 0.564], ["O", 0.9322, 0.1962, 0.7092], ["O", 0.4553, 0.1246, 0.2155], ["O", 0.6074, 0.8417, 0.323], ["Mg", 0.606, 0.2323, 0.8482], ["Mg", 0.0589, 0.2241, 0.8352], ["O", 0.7104, 0.2479, 0.2627], ["O", 0.2814, 0.0229, 0.9904], ["O", 0.6646, 0.0534, 0.8449], ["O", 0.6503, 0.3944, 0.4429], ["O", 0.9448, 0.3888, 0.8836], ["Mg", 0.5442, 0.2502, 0.3139], ["O", 0.2425, 0.7199, 0.0406], ["P", 0.1987, 0.108, 0.0626], ["P", 0.6039, 0.5208, 0.4713], ["O", 0.9544, 0.1831, 0.2217], ["Mg", 0.0793, 0.9617, 0.7624], ["Mg", 0.2939, 0.8584, 0.9412], ["O", 0.3975, 0.3309, 0.3839], ["O", 0.2613, 0.6331, 0.7093], ["O", 0.9361, 0.4769, 0.3493], ["O", 0.1777, 0.8288, 0.4765], ["O", 0.3879, 0.0603, 0.6281], ["O", 0.428, 0.8197, 0.1034], ["Mg", 0.5155, 0.9634, 0.2155], ["P", 0.0996, 0.944, 0.4793], ["O", 0.1647, 0.3749, 0.882], ["P", 0.6972, 0.6957, 0.778], ["O", 0.8844, 0.3875, 0.6076], ["O", 0.4528, 0.8781, 0.8409], ["P", 0.7504, 0.8525, 0.3255], ["Mg", 0.5008, 0.3149, 0.5715], ["Mg", 0.5569, 0.4764, 0.7926], ["P", 0.0564, 0.4465, 0.9415], ["O", 0.5654, 0.6539, 0.7792], ["Mg", 0.1003, 0.8593, 0.2248], ["O", 0.2809, 0.7884, 0.261], ["O", 0.1761, 0.0604, 0.4779], ["O", 0.2551, 0.5442, 0.4298], ["O", 0.7532, 0.4915, 0.1776], ["Mg", 0.6113, 0.789, 0.5151], ["Mg", 0.3302, 0.3163, 0.8135], ["O", 0.0785, 0.1325, 0.9949], ["Mg", 0.3855, 0.489, 0.3093], ["O", 0.3287, 0.3196, 0.6331], ["O", 0.8237, 0.0087, 0.9963], ["O", 0.17, 0.0499, 0.1874], ["O", 0.0871, 0.5792, 0.9023], ["O", 0.8901, 0.6598, 0.0361], ["O", 0.4059, 0.4655, 0.8846], ["O", 0.61, 0.9561, 0.0506], ["P", 0.4833, 0.041, 0.5271], ["O", 0.1817, 0.1155, 0.7686], ["Mg", 0.6798, 0.3351, 0.1062], ["Mg", 0.6062, 0.9211, 0.7525], ["Mg", 0.4859, 0.498, 0.0396], ["Mg", 0.7534, 0.558, 0.0013], ["O", 0.6722, 0.4094, 0.9309], ["O", 0.595, 0.6372, 0.0503], ["Mg", 0.8922, 0.8125, 0.6113], ["Mg", 0.8209, 0.1342, 0.3257], ["O", 0.4346, 0.7491, 0.5506], ["Mg", 0.1064, 0.6469, 0.4112], ["O", 0.5021, 0.3611, 0.1448], ["Mg", 0.349, 0.051, 0.8133], ["O", 0.3777, 0.5993, 0.1687], ["O", 0.0599, 0.6862, 0.2433], ["O", 0.267, 0.2263, 0.0852], ["Mg", 0.0773, 0.1358, 0.3381], ["Mg", 0.2326, 0.3693, 0.4731], ["O", 0.781, 0.587, 0.7831], ["Mg", 0.0303, 0.3538, 0.2364], ["O", 0.2158, 0.8556, 0.7847], ["O", 0.7879, 0.97, 0.265], ["P", 0.9535, 0.2648, 0.5896], ["O", 0.0906, 0.2906, 0.577], ["O", 0.0272, 0.9518, 0.3606], ["P", 0.6918, 0.0457, 0.9827], ["O", 0.7085, 0.6046, 0.5046], ["Mg", 0.3618, 0.7858, 0.7111], ["O", 0.7879, 0.7363, 0.2602], ["O", 0.713, 0.7869, 0.884], ["O", 0.9622, 0.8246, 0.7852], ["Mg", 0.3525, 0.5889, 0.5685], ["Mg", 0.9022, 0.6053, 0.2138], ["Mg", 0.6444, 0.6332, 0.2179], ["O", 0.0249, 0.8763, 0.0661], ["O", 0.5804, 0.9578, 0.5829], ["O", 0.7861, 0.8475, 0.4589], ["Mg", 0.7832, 0.392, 0.3225], ["O", 0.1632, 0.2877, 0.3287], ["O", 0.6245, 0.3351, 0.7093], ["O", 0.6591, 0.1751, 0.0222], ["O", 0.0547, 0.4413, 0.0789], ["Mg", 0.8892, 0.5389, 0.5155]]}, "structure_after_r2scan": {"lattice_angstrom": [[11.06, 0.093, -0.128], [0.093, 11.175, -0.213], [-0.128, -0.213, 10.938]], "sites_fractional": [["O", 0.5398, 0.5682, 0.3623], ["O", 0.7082, 0.7715, 0.668], ["O", 0.4303, 0.9806, 0.4106], ["O", 0.5167, 0.5084, 0.5793], ["Mg", 0.4459, 0.2167, 0.0654], ["O", 0.5495, 0.1554, 0.4908], ["O", 0.4318, 0.207, 0.8832], ["Mg", 0.2337, 0.1655, 0.6124], ["Mg", 0.3136, 0.2061, 0.2803], ["Mg", 0.8881, 0.8185, 0.9509], ["O", 0.0137, 0.94, 0.5879], ["Mg", 0.7958, 0.3876, 0.7578], ["Mg", 0.0627, 0.6859, 0.0549], ["P", 0.3392, 0.7278, 0.1424], ["Mg", 0.9701, 0.0444, 0.0962], ["O", 0.918, 0.1944, 0.4705], ["Mg", 0.0969, 0.7037, 0.722], ["Mg", 0.5601, 0.7974, 0.9801], ["Mg", 0.3411, 0.8333, 0.4198], ["Mg", 0.2702, 0.5828, 0.8711], ["O", 0.0017, 0.6666, 0.562], ["O", 0.9247, 0.2078, 0.7085], ["O", 0.4629, 0.129, 0.2175], ["O", 0.6008, 0.8155, 0.324], ["Mg", 0.6015, 0.2413, 0.8551], ["Mg", 0.0624, 0.2151, 0.831], ["O", 0.7145, 0.2534, 0.2618], ["O", 0.2883, 0.031, 0.9919], ["O", 0.6625, 0.0564, 0.8454], ["O", 0.6501, 0.387, 0.4448], ["O", 0.9357, 0.4004, 0.8834], ["Mg", 0.5513, 0.2526, 0.3204], ["O", 0.2509, 0.711, 0.028], ["P", 0.2015, 0.1118, 0.0668], ["P", 0.6069, 0.5146, 0.4735], ["O", 0.954, 0.1802, 0.2176], ["Mg", 0.0815, 0.9516, 0.7632], ["Mg", 0.2968, 0.8653, 0.9459], ["O", 0.402, 0.3275, 0.3909], ["O", 0.2674, 0.6292, 0.7049], ["O", 0.9453, 0.4772, 0.3465], ["O", 0.1698, 0.8288, 0.4614], ["O", 0.3934, 0.064, 0.6265], ["O", 0.4266, 0.8226, 0.098], ["Mg", 0.531, 0.9711, 0.2237], ["P", 0.0908, 0.9433, 0.4755], ["O", 0.1562, 0.361, 0.8798], ["P", 0.6866, 0.6947, 0.7796], ["O", 0.884, 0.389, 0.5966], ["O", 0.4502, 0.889, 0.8385], ["P", 0.741, 0.8487, 0.3304], ["Mg", 0.4997, 0.313, 0.571], ["Mg", 0.5554, 0.4827, 0.7874], ["P", 0.0563, 0.4447, 0.9376], ["O", 0.552, 0.6646, 0.7839], ["Mg", 0.0981, 0.8534, 0.2286], ["O", 0.2791, 0.7907, 0.2519], ["O", 0.1708, 0.0552, 0.4791], ["O", 0.2579, 0.5391, 0.4215], ["O", 0.7527, 0.4965, 0.1827], ["Mg", 0.6042, 0.7824, 0.5137], ["Mg", 0.3271, 0.3319, 0.8147], ["O", 0.0818, 0.1313, 0.9926], ["Mg", 0.3935, 0.4735, 0.2935], ["O", 0.3298, 0.3165, 0.6341], ["O", 0.8214, 0.011, 0.0029], ["O", 0.1736, 0.0525, 0.1889], ["O", 0.0929, 0.5728, 0.8984], ["O", 0.8918, 0.6562, 0.0308], ["O", 0.4045, 0.4769, 0.8837], ["O", 0.6082, 0.9623, 0.0493], ["P", 0.4887, 0.0408, 0.5265], ["O", 0.1807, 0.102, 0.7627], ["Mg", 0.6761, 0.3399, 0.1121], ["Mg", 0.6047, 0.9213, 0.7531], ["Mg", 0.4996, 0.4986, 0.0352], ["Mg", 0.7539, 0.5554, 0.0004], ["O", 0.6536, 0.4113, 0.9434], ["O", 0.6, 0.6436, 0.0499], ["Mg", 0.89, 0.808, 0.612], ["Mg", 0.8196, 0.1332, 0.3186], ["O", 0.4288, 0.7536, 0.5471], ["Mg", 0.1081, 0.6396, 0.4051], ["O", 0.4967, 0.3721, 0.1545], ["Mg", 0.3553, 0.0592, 0.817], ["O", 0.3898, 0.6047, 0.1688], ["O", 0.0615, 0.6829, 0.2388], ["O", 0.2641, 0.2305, 0.0976], ["Mg", 0.0701, 0.1392, 0.3459], ["Mg", 0.2387, 0.3714, 0.4765], ["O", 0.7595, 0.5782, 0.7874], ["Mg", 0.038, 0.3501, 0.2316], ["O", 0.2113, 0.8404, 0.792], ["O", 0.7435, 0.9755, 0.2824], ["P", 0.9554, 0.2668, 0.5877], ["O", 0.0921, 0.2899, 0.5862], ["O", 0.0141, 0.956, 0.3564], ["P", 0.6893, 0.0499, 0.9852], ["O", 0.7165, 0.5943, 0.5007], ["Mg", 0.3615, 0.7845, 0.7123], ["O", 0.7954, 0.7472, 0.2519], ["O", 0.7119, 0.79, 0.8841], ["O", 0.9599, 0.8205, 0.7838], ["Mg", 0.3573, 0.593, 0.5594], ["Mg", 0.904, 0.6046, 0.2093], ["Mg", 0.6402, 0.64, 0.2236], ["O", 0.0289, 0.8725, 0.0643], ["O", 0.5838, 0.9544, 0.581], ["O", 0.7822, 0.8422, 0.4634], ["Mg", 0.7888, 0.3956, 0.325], ["O", 0.164, 0.2815, 0.3371], ["O", 0.6252, 0.3336, 0.7118], ["O", 0.6561, 0.1792, 0.0268], ["O", 0.0583, 0.4435, 0.0775], ["Mg", 0.897, 0.539, 0.513]]}, "run_times": ["r²SCAN and HSE06 on the channel's crystal in our DFT code (8 atoms): 52 s on 16 vCPUs (AMD EPYC).", "melt, quench and vibrations of the glass with PET-MAD, 6 runs (115 atoms): 2,788 to 2,899 s each on 4 vCPUs (AMD EPYC).", "r²SCAN relaxation of the glass in our DFT code, 6 runs (115 atoms): 151 to 711 s each on 16 vCPUs (AMD EPYC, Intel Xeon).", "levels of the glass in our DFT code, once with HSE06 and twice with dielectric-dependent PBE0, 6 runs (115 atoms): 219 to 520 s each on 16 vCPUs (AMD EPYC, Intel Xeon).", "melt and quench of the insulator on the channel with PET-MAD, 10 runs (284 atoms): 658 to 1,553 s each on 16 vCPUs (AMD EPYC, Intel Xeon).", "r²SCAN relaxation of the stack in our DFT code, 10 runs (284 atoms): 300 to 1,364 s each on 16 vCPUs (AMD EPYC, Intel Xeon)."]}